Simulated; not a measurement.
{"formula": "LuCl3", "space_group": "R-3", "property": "effective masses", "method": {"name": "r²SCAN+rVV10 without spin–orbit coupling or phonons, as the bare bands' conductivity masses, averaged over each edge's carriers at 300 K", "program": "The DFT code and BoltzTraP2 26.3.1", "known_error": "In our tests against HSE06 with spin–orbit coupling, r²SCAN's mean masses were 8% off for the electrons of 12 semiconductors and 13% off for the holes of nine, which were mostly too light."}, "notes": ["A carrier's mass is the harmonic mean over directions.", "The distance to the next band is the least at one k-point, among the states within 0.1 eV of the edge.", "Coordinates of k are in the reciprocal axes of the conventional cell.", "The remaining notes are on the crystal's structure and ground state.", "The gap of a halide in r²SCAN+rVV10 is typically 25 to 35% too narrow, by our tests."], "values": {"electron_mass_mₑ": 1.9, "electron_masses_by_direction_mₑ": {"in the ab plane": 1.3, "along c": 8.9}, "electron_density_of_states_mass_mₑ": 6.1, "effective_density_of_conduction_states_at_300_K_per_cm3": 3.8e+20, "conduction_bottom_at": "zone-boundary point k = (0, 0.5, 1)", "distance_to_the_next_conduction_band_eV": 0.05, "hole_mass_mₑ": 1.7, "hole_masses_by_direction_mₑ": {"in the ab plane": 4.1, "along c": 0.77}, "hole_density_of_states_mass_mₑ": 2.5, "effective_density_of_valence_states_at_300_K_per_cm3": 9.9e+19, "valence_top_at": "Γ", "distance_to_the_next_valence_band_eV": 0.13}, "structure": {"cell": {"a": 6.627, "c": 17.733}, "sites": [["Lu", "6c", 0, 0, 0.1666], ["Cl", "18f", -0.0004, 0.3563, 0.5819]], "relaxed_in": "r²SCAN+rVV10", "starting_structure": "a calculated one from the Alexandria database"}, "ground_state": {"method": "r²SCAN+rVV10", "program": "dft", "energy_above_hull_meV_per_atom": 0, "magnetic_order": "none"}, "run_times": {"this_property": ["r²SCAN+rVV10 single point with band energies (8 atoms, 50 k-points, bands at 56 k-points): 15 s on 4 vCPUs (Intel Xeon).", "r²SCAN+rVV10 single point with band energies, 4 runs (8 atoms, 50 k-points): from 9 s (bands at 300 k-points) to 20 s (bands at 320 k-points) on 16 vCPUs, summing to 53 s.", "BoltzTraP2, band interpolation and Boltzmann transport (8 atoms, 8 bands, 576 irreducible k-points): 9 s on 4 vCPUs (AMD EPYC).", "Together these used 16 vCPU-minutes."]}}